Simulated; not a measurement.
{"formula": "BaMg(CO3)2", "space_group": "R-3", "property": "point defect", "of": {"defect": "Cl on O's site"}, "method": {"name": "r²SCAN supercell at one k-point, searched from several starting structures in PBEsol, corrected for its size, and set against HSE06's band edges", "program": "VASP 6.6.1, with our DFT code for the band edges and the permittivity, and pydefect 0.10.1 for the correction"}, "notes": ["Charges from +1 to −1 were calculated, in a supercell of 60 atoms whose images lie 9.5 Å apart. There, at one mean-value k-point, away from Γ, VASP relaxed ten defect structures with PBEsol, and then, with r²SCAN, the best at each charge that the defect held. A relaxation stops, often at its first step in the second functional, once it is predicted to gain under 4 meV more in the first or 8 meV in the second, and that gain is counted. One that runs out of steps may have up to 50 meV left. The size correction (after Kumagai and Oba) uses a static permittivity of 9.2 to 12.8 by axis.", "Only the nearest neighbours are listed, so longer bonds may be left out.", "The remaining notes are on the crystal's structure and ground state.", "The gap in r²SCAN is typically 20 to 30% too narrow, by our tests."], "caution": "Some of these results are doubtful; see the notes after them.", "structure": {"cell": {"a": 5.031, "c": 16.669}, "sites": [["Ba", "3a", 0, 0, 0], ["Mg", "3b", 0, 0, 0.5], ["C", "6c", 0, 0, 0.2395], ["O", "18f", 0.0408, 0.4908, 0.9083]], "relaxed_in": "r²SCAN", "starting_structure": "a calculated one from the Alexandria database"}, "values": {"stable_charges": null, "transition_levels": null, "formation_energy_with_fermi_level_at_valence_band_top_eV": null, "formation_energy_with_fermi_level_in_mid_gap_eV": null}, "ground_state": {"method": "r²SCAN", "program": "our DFT code", "energy_above_hull_meV_per_atom": 2, "magnetic_order": "none"}, "notes_on_the_results": {"notes": ["The band edges are HSE06's, by our DFT code, 6.3 eV apart. Aligned by the mean electrostatic potential, HSE06's valence-band top lies 0.90 eV below r²SCAN's, and its conduction-band bottom 0.45 eV above r²SCAN's, whose gap is 4.90 eV with the supercell's settings. Unless it is said below, a deep level stays put while those edges move, so its depth changes by that edge's shift.", "The defect's levels aren't settled, since at a charge of −1 the whole cell rearranged. Started from the same rearrangement, the perfect supercell gains nothing that matters in PBEsol, so the rearrangement is the defect's own, and reaches too far for this cell.", "The study goes on without counting those runs of the defect, so none of the numbers below is settled. As the Fermi level rises through the gap, the defect's charge goes from +1 to 0, then −1. (+1/0) lies 3.26 eV above the valence-band top and 2.99 eV below the conduction-band bottom. (0/−1) lies 3.70 eV above the valence-band top and 2.55 eV below the conduction-band bottom. A missing state could only deepen the donor level.", "At a charge of +1, it has 1 C at 1.81 Å and 1 Mg at 2.49 Å, where O had 1 C at 1.28 Å and 1 Mg at 2.06 Å, and lies 0.3 Å off the site. At a charge of 0, with one unpaired electron and 53% of the atoms' spin on one C, it has 1 Mg at 2.35 Å, 1 C at 2.42 Å, 2 O at 2.84 to 2.87 Å and 2 Ba at 2.93 to 3.04 Å, where O had 1 C at 1.28 Å, 1 Mg at 2.06 Å, 2 O at 2.22 to 2.84 Å and 2 Ba at 2.82 to 3.08 Å, and lies 0.5 Å off the site, and one C atom has moved 0.8 Å away from the defect's site. At a charge of −1, it has 1 Mg at 2.34 Å, 2 C at 2.74 to 2.89 Å, 1 O at 2.81 Å and 2 Ba at 2.84 to 2.93 Å, where O had 1 C at 1.28 Å, 1 Mg at 2.06 Å, 2 Ba at 2.82 to 3.08 Å and 1 O at 2.84 Å, and lies 0.8 Å off the site, and one C atom has moved 0.9 Å away from the defect's site.", "Formation energy, not settled: 3.36 eV with the Fermi level in mid-gap (0.23 eV at the valence-band top and 0.94 eV at the conduction-band bottom), under the conditions of growth that favour the defect most, with chemical potentials, counted from the elements at 0 K, of −1.40 eV for Cl and −2.05 eV for O, in equilibrium with elemental C, solid BaCO₃ from the Materials Project, solid CO₂ from the Materials Project and solid Ba₃(CO₃)Cl₄ from the Materials Project. These energies put the crystal 2 meV per atom above its competing phases of other formulas, which is within the functional's error, so it is taken as level with them, which narrows the chemical potentials' range or fixes them.", "At a charge of 0 the defect can capture a hole from the valence-band top, which frees 3.26 eV. Its luminescence isn't settled, since its levels aren't, so these numbers are only for information. The atoms then move, by 5.8 amu^½ Å in mass-weighted distance, and give 2.66 eV to phonons, so the emission peaks at 0.60 eV. Of that relaxation, 0.47 eV is the correction for the cell's size, mostly for the ions' polarisation beyond it. The motion and its forces are only those within the cell. By the forces that set off that motion, the phonons' mean energy is 67 meV, and so the Huang–Rhys factor is 40. That makes the band 1.00 eV wide at half its height in the cold, and 1.07 eV at 300 K. The two states' parabolas cross 0.03 eV up, which is the classical barrier to capture without light. Any error in HSE06's gap passes into these energies.", "At a charge of −1 at least one starting structure didn't settle, or rearranged the whole cell, and is left out.", "These further numbers aren't settled. Another state at a charge of −1 isn't counted, since the whole cell rearranged. If it is counted, then by r²SCAN's own states, at +1, 0 and −1, (0/−1) lies 2.91 eV below the conduction-band bottom.", "Another form of this crystal is 1 meV per atom lower, so this one may be unstable to a distortion that this supercell can't hold."], "on_the_method": {"known_error": "Twenty donors' levels were 0.15 eV from measured ones on average, but the seven deeper than 0.1 eV were 0.4 off and the worst 1.4; formation energies were 0.5 eV off for Schottky and Frenkel pairs, nearly all in halides, and a like calculation of neutral oxygen vacancies was 0.8 eV off."}}, "run_times": {"this_property": ["Our DFT code, r²SCAN single point, 2 runs (10 atoms): 4 s (81 k-points) and 7 s (320 k-points) on 4 vCPUs (Intel Xeon).", "Our DFT code, HSE06 single point (10 atoms, 50 k-points): 8 s on 16 vCPUs (AMD EPYC).", "Our DFT code, r²SCAN single point with band energies (10 atoms, 196 k-points, bands at 4 k-points): 7 s on 4 vCPUs (Intel Xeon).", "Our DFT code, r²SCAN DFPT Γ-point phonons, permittivity and Born charges with their ground state (10 atoms, 81 k-points, further k-points of its own for the field's response): 10 s on 16 vCPUs (AMD EPYC).", "pydefect, finite-size charge corrections, 13 runs: 2 to 3 s each on 4 vCPUs (AMD EPYC), summing to 33 s.", "Its runs, timed or not, include those on the perfect crystal, and any on an element, but not those behind its hull of competing phases."]}}